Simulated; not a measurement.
{"formula": "Rb3Y3NpS8", "space_group": "R-3m", "property": "phonon spectrum", "method": {"name": "harmonic phonons by finite displacements in r²SCAN+rVV10", "program": "The DFT code for the forces and phonopy 4.13 for the interpolation, with our own scripts for the force constants and sums", "known_error": "Our tests against measurement had no spectrum whose electrons changed their state."}, "notes": ["Wavevectors q are in the reciprocal axes of the conventional cell.", "The vibrations are calculated without spin–orbit coupling, which can shift them with such heavy atoms.", "We haven't tested the vibrations of any compound of Np, Pu, Am or Cm against measurement.", "The remaining notes are on the crystal's structure and ground state.", "A partly filled 5f shell has several states in r²SCAN, and a calculation can end in one that is up to 0.1 eV per atom above the lowest, with another gap and another ranking of the magnetic orders.", "The ground state's moments on neptunium are the spins alone, without the orbital moments that spin–orbit coupling brings. The real moments on neptunium, and their order, may be quite different, or they may vanish.", "r²SCAN puts the filled 5f levels of neptunium too high and the empty ones too low, so the real gap may be much wider than r²SCAN's.", "r²SCAN+rVV10 can choose the wrong magnetic order, or give one to a crystal that really has none."], "caution": "Some of these results are doubtful; see the notes after them.", "values": {"has_imaginary_modes": null, "highest_frequency_cm-1": null, "mean_frequency_cm-1": null, "zero_point_energy_meV_per_atom": null, "vibrational_entropy_J_per_K_mol_atoms": null, "isochoric_heat_capacity_J_per_K_mol_atoms": null}, "structure": {"cell": {"a": 8.019, "c": 23.194}, "sites": [["Rb", "9d", 0.5, 0, 0.5], ["Y", "9e", 0.5, 0, 0], ["Np", "3a", 0, 0, 0], ["S", "6c", 0, 0, 0.2694], ["S", "18h", 0.1642, 0.8358, 0.0634]], "relaxed_in": "r²SCAN+rVV10", "starting_structure": "a calculated one from the Alexandria database"}, "ground_state": {"method": "r²SCAN+rVV10", "program": "dft", "energy_above_hull_meV_per_atom": 18, "magnetic_order": "antiferromagnetic"}, "notes_on_the_results": {"notes": ["The spectrum isn't settled, since shifts of the atoms by about 0.003 Å changed the energy or the moments by more than harmonic forces allow.", "So the following numbers, which the forces give all the same, don't count as values. They may be far off, and show neither that the crystal is stable nor that it would distort. They were found by frozen waves at 6 distinct wavevectors, interpolated by phonopy from a superlattice that is at least 16 Å across. Its magnetic state has less symmetry than its space group, as has any distortion that comes with it, which can split modes, and where it makes two kinds of one named point, the softer is listed. The lowest mode is 35 cm⁻¹ at q = (0, 0, 3/2).", "At Γ the optical modes are at 47, 63 (×2), 68, 70 (×2), 90 (×2), 97 (×2), 99, 105 (×2), 118, 123, 168, 168, 174, 201, 201, 207, 208 (×2), 211, 211, 212, 212, 214, 222, 225 (×2), 233, 234, 234, 254 (×3), 273, 274, 277, 277 and 288 cm⁻¹. That is without the field of a longitudinal wave, with which the highest is 307 cm⁻¹. The whole spectrum's top is 308 cm⁻¹.", "On the zone's boundary, where a wave doubles the cell, the lowest mode at each point is 35 cm⁻¹ at q = (0, 0, 3/2), 40 cm⁻¹ at q = (0, 1/2, 1) and 50 cm⁻¹ at q = (1/2, 0, 1/2). The softest has 39% of its kinetic energy on Np, 32% on Y and 28% on S, and moves the atoms mostly perpendicular to c. Np moves furthest.", "The sums over the zone give a mean frequency of 171 cm⁻¹, a zero-point energy of 31.7 meV per atom, and at 298 K an entropy of 34.2 and a heat capacity of 23.3 J/(K·mol of atoms). The lowest gap in the spectrum runs from 175 to 201 cm⁻¹.", "The remaining notes are on the crystal's structure and ground state.", "The spins lie 8.0 Å or more apart and hardly couple, so they would be paramagnetic at all but the lowest temperatures."]}, "run_times": {"this_property": ["r²SCAN+rVV10 single point, 115 runs (spin-polarised): from 4.8 min to 74 min (both of those: 30 atoms, 32 k-points) on 16 vCPUs, summing to 76 h.", "r²SCAN+rVV10 single point, 13 runs (60 atoms, 16 k-points, spin-polarised): 24 to 76 min each on 32 vCPUs (Intel Xeon), summing to 11 h.", "PBEsol+U single point, 2 runs (30 atoms, 15 k-points, spin-polarised): 65 s to 1.7 min each on 4 vCPUs (Intel Xeon).", "PBEsol+U single point (30 atoms, 64 k-points, spin-polarised): 23 s on 16 vCPUs (AMD EPYC).", "PBEsol+U search for the lowest filling of the orbitals (30 atoms, 4 k-points, spin-polarised, light settings): 3.3 min on 4 vCPUs (Intel Xeon).", "PBEsol+U relaxation (30 atoms, 15 k-points, spin-polarised, 5 steps): 40 s on 16 vCPUs (AMD EPYC).", "PBEsol+U single point with band energies, 2 runs (30 atoms, 64 k-points, spin-polarised): 47 s (bands at 50 k-points) and 73 s (bands at 48 k-points) on 16 vCPUs.", "PBEsol+U DFPT permittivity and Born charges with their ground state (30 atoms, 24 k-points, 96-point k-mesh for the field's response in a reduced basis, spin-polarised): 7.2 min on 16 vCPUs (AMD EPYC).", "phonopy, phonon spectrum and thermal properties from given force constants (15 atoms): 3 s on 4 vCPUs (AMD EPYC).", "Together these used 1569 vCPU-hours."]}}